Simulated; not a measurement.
{"material": "amorphous SiO₂/largely crystalline HfO₂ with an oxide layer of 75% Ac and 25% Lu", "family": "dipole layers between amorphous silica and largely crystalline hafnia", "design": {"dopant": "Ac", "codopant": "Lu", "share": 25}, "added_cations_1e14_per_cm2": {"Ac": 5.44, "Lu": 1.81}, "method": "Learned potentials made this structure. NEP89 quenched the two films, and PET-MAD relaxed them, and then, with every mass set to 25 u, melted the middle of the stack at 5000 K, held it at 3200 K for 4.5 ps, cooled it to 1400 K in 9 ps and then to 100 K, and relaxed it. r²SCAN at 500 eV (PAW, Γ point, dipole correction) then relaxed it for up to 12 steps, towards 0.12 eV/Å. Atoms tagged 0 stayed where the potentials put them, and those tagged 2 moved as one body. The undoped stacks' and crystalline oxides' values were calculated beforehand in the DFT code, with the same PAW files. A threshold shift is the vacuum step of a blank, which is the same stack with a layer of HfO₂, less this stack's.", "check_against_measurements": "This method missed its check: for six elements, differences between mean shifts were 0.32 V off, where 0.25 was allowed and predicting no change gives 0.44. That supports a large change's direction, and not its size. The other quantities are unchecked. No measured shift was compared for Ac. No measured shift was compared for Lu.", "limits": "There is no silicon channel, gate metal or fixed charge, and the layer was put at the interface by hand. The potentials have no explicit long-range electrostatics. PET-MAD's energies favour large dipoles more than r²SCAN's do, so it probably exaggerates differences between layers. The slab's free faces can set its gap. The melt's height is fixed by an assumed volume for each oxide, which the added thickness mostly repeats.", "note": "This is one small glass. Its step scatters from glass to glass by 0.6 to 1.2 V, depending on the layer, so only the mean of many is a prediction. A state's shares are as the DFT code divides it among the atoms, and another division would give other shares.", "zero_of_the_shifts": "The blank only adds HfO₂ to HfO₂, which should shift nothing, yet its vacuum step lies 0.26 ± 0.05 V from that of the stack with no layer, for an unknown cause. So the zero of these shifts is unsure by about that much, and those from the blank were mostly more negative than the measured ones.", "threshold_shift_of_all_cells_V": {"mean": -0.499, "standard_error": 0.071, "cells": 128, "mean_from_the_stack_with_no_layer": -0.234}, "r2SCAN": {"vacuum_step_hafnia_less_silica_eV": -1.31, "slab_gap_eV": 4.017, "highest_filled_state_shares": {"O": 0.93, "Si": 0.0, "Hf": 0.02, "Ac": 0.06, "Lu": 0.0}, "lowest_empty_state_shares": {"O": 0.41, "Si": 0.0, "Hf": 0.58, "Ac": 0.01, "Lu": 0.0}, "threshold_shift_V": -0.596, "largest_force_left_eV_per_angstrom": 0.1, "dopants": {"Ac": {"effective_coordination_number": 5.76, "oxygen_bond_angstrom": 2.54, "share_of_its_oxygens_on_Si": 0.19, "share_of_its_oxygens_on_Hf": 0.78}, "Lu": {"effective_coordination_number": 5.0, "oxygen_bond_angstrom": 2.184, "share_of_its_oxygens_on_Si": 0.9, "share_of_its_oxygens_on_Hf": 0.2}}, "Si_O_Si_bridges": 42, "oxygens_on_one_Si": 12, "O_O_bonds": 0}, "structure_from_the_learned_potentials": {"cell_angstrom": [10.5, 10.5, 30.0], "elements": "O O O O O Si O Si O O O O Si O Si O Si O Si O O O O Si O Si Si Si O Si O O O Si O Si Si O Si Si O O Si O O Si O Si O O O O O O O Si Si O O O O Si O O O O O O Si O O Si O Hf O O O O Hf Hf O O Hf O O Hf O O Hf O Hf O O O O O Hf O Hf O O O O O O O Hf O O O Hf Hf Hf O O Hf O Hf Hf O O O Hf Hf Hf O O O O O O Hf Hf Hf O O Hf O O O O O O Hf O Ac Lu O Ac O O Ac O O O Ac Ac O O O Ac Lu O O", "tags": "00010111010101100110000000010110111000000010110111001100010111111011110112222121121122112121222212112222122121122112121222111122211211121111121211111111111111111111", "positions_angstrom": [[1.98, 3.914, 8.048], [7.871, 2.614, 8.166], [5.545, 5.747, 6.67], [2.972, 9.978, 10.69], [4.013, 0.08, 6.09], [6.322, 9.655, 11.877], [3.853, 6.102, 12.415], [0.697, 5.142, 11.728], [9.98, 6.447, 5.288], [0.613, 6.722, 12.117], [4.756, 4.007, 8.438], [10.422, 8.913, 13.265], [0.583, 4.335, 8.778], [4.683, 7.646, 10.262], [5.095, 6.565, 11.436], [0.914, 9.46, 9.028], [7.845, 2.907, 6.551], [3.473, 5.205, 14.77], [1.9, 0.151, 9.647], [8.814, 4.104, 6.03], [8.344, 1.584, 5.716], [6.611, 7.559, 8.347], [1.002, 4.284, 5.634], [5.262, 9.753, 6.706], [1.362, 9.98, 6.514], [8.335, 0.04, 6.238], [10.143, 5.045, 6.129], [1.106, 7.807, 13.229], [5.351, 8.254, 6.083], [3.889, 1.929, 13.897], [7.445, 9.356, 12.96], [2.798, 0.661, 8.342], [3.792, 7.595, 18.921], [3.297, 9.894, 12.25], [6.37, 0.78, 11.891], [9.176, 7.733, 5.927], [5.084, 4.227, 6.868], [10.095, 8.07, 7.223], [2.203, 3.553, 6.46], [0.196, 9.522, 7.579], [6.27, 3.27, 6.3], [4.989, 9.603, 8.293], [7.012, 2.209, 11.564], [9.394, 0.018, 7.493], [1.313, 7.084, 14.629], [5.923, 4.131, 9.656], [2.123, 1.965, 6.155], [3.366, 4.769, 13.198], [6.222, 8.218, 15.569], [7.612, 4.446, 9.636], [6.756, 10.362, 6.577], [8.835, 9.25, 5.309], [6.297, 6.97, 12.388], [6.641, 9.252, 10.359], [10.26, 2.956, 8.95], [2.582, 0.539, 6.742], [6.294, 7.138, 6.8], [1.063, 1.182, 10.564], [7.734, 7.048, 6.119], [1.87, 4.468, 12.667], [8.452, 2.099, 10.656], [10.216, 10.038, 14.457], [9.984, 4.133, 11.97], [2.481, 8.685, 12.987], [3.036, 0.835, 13.016], [10.331, 5.324, 7.731], [5.91, 2.778, 10.541], [0.992, 5.098, 10.131], [8.646, 3.158, 9.4], [7.574, 2.663, 12.984], [3.7, 4.014, 6.052], [5.679, 8.511, 9.293], [7.178, 1.211, 16.097], [1.825, 7.397, 23.184], [5.322, 0.714, 24.712], [0.074, 1.028, 22.885], [5.321, 3.521, 24.65], [1.625, 2.17, 20.96], [8.826, 2.147, 23.179], [4.995, 1.148, 16.406], [4.938, 5.91, 17.022], [1.822, 0.715, 24.707], [3.423, 3.227, 20.508], [9.098, 7.297, 17.618], [5.326, 8.774, 24.658], [5.326, 7.398, 23.188], [5.302, 7.464, 21.023], [2.055, 7.464, 20.968], [3.576, 10.063, 24.283], [0.204, 5.95, 19.218], [0.076, 10.065, 24.281], [8.908, 4.96, 20.892], [3.574, 1.029, 22.892], [8.825, 5.962, 24.709], [5.32, 5.961, 24.711], [7.079, 8.806, 22.706], [3.517, 8.816, 20.532], [0.074, 6.281, 22.889], [5.68, 1.117, 19.532], [5.163, 10.082, 20.735], [1.823, 5.961, 24.705], [3.574, 6.282, 22.889], [1.821, 3.522, 24.644], [7.074, 6.282, 22.896], [8.66, 5.246, 15.558], [3.568, 3.551, 22.694], [0.072, 4.81, 24.274], [9.804, 0.943, 13.697], [0.074, 8.802, 22.703], [2.298, 4.904, 17.588], [0.025, 3.827, 20.405], [3.57, 4.811, 24.275], [5.323, 2.147, 23.182], [8.968, 2.334, 21.054], [2.204, 9.922, 19.488], [7.076, 10.064, 24.287], [5.417, 2.604, 21.073], [1.823, 2.146, 23.176], [6.886, 8.851, 20.688], [1.828, 8.772, 24.653], [8.823, 3.523, 24.648], [0.069, 3.552, 22.691], [3.824, 4.274, 16.513], [5.415, 6.351, 18.943], [1.649, 9.743, 17.42], [10.326, 10.31, 18.124], [7.072, 3.556, 22.696], [7.075, 1.032, 22.898], [8.826, 8.774, 24.661], [7.114, 2.418, 19.044], [5.71, 0.022, 17.892], [7.073, 4.812, 24.28], [7.394, 3.602, 20.605], [2.208, 6.184, 19.337], [7.121, 5.135, 19.123], [8.829, 0.715, 24.709], [8.749, 6.507, 19.43], [3.953, 2.022, 18.983], [4.169, 4.972, 19.679], [7.744, 10.401, 19.848], [8.724, 7.84, 20.931], [3.583, 8.805, 22.702], [3.487, 10.154, 16.481], [8.826, 7.401, 23.189], [1.895, 4.62, 20.562], [7.786, 7.246, 14.177], [10.28, 2.063, 11.934], [1.729, 7.805, 17.397], [7.978, 9.542, 17.382], [6.921, 7.766, 18.966], [4.132, 3.319, 13.058], [3.953, 7.887, 15.558], [5.239, 1.118, 14.356], [0.906, 10.081, 15.51], [9.83, 3.44, 18.592], [7.914, 3.435, 16.963], [10.379, 0.064, 20.424], [4.82, 9.372, 12.471], [3.342, 2.4, 15.382], [5.399, 3.096, 16.851], [0.242, 5.991, 16.49], [7.5, 0.758, 14.066], [8.827, 9.554, 15.142], [5.35, 5.248, 10.59]]}, "structure_after_r2SCAN": {"cell_angstrom": [10.5, 10.5, 30.0], "elements": "O O O O O Si O Si O O O O Si O Si O Si O Si O O O O Si O Si Si Si O Si O O O Si O Si Si O Si Si O O Si O O Si O Si O O O O O O O Si Si O O O O Si O O O O O O Si O O Si O Hf O O O O Hf Hf O O Hf O O Hf O O Hf O Hf O O O O O Hf O Hf O O O O O O O Hf O O O Hf Hf Hf O O Hf O Hf Hf O O O Hf Hf Hf O O O O O O Hf Hf Hf O O Hf O O O O O O Hf O Ac Lu O Ac O O Ac O O O Ac Ac O O O Ac Lu O O", "tags": "00010111010101100110000000010110111000000010110111001100010111111011110112222121121122112121222212112222122121122112121222111122211211121111121211111111111111111111", "positions_angstrom": [[1.98, 3.914, 8.048], [7.871, 2.614, 8.166], [5.545, 5.747, 6.67], [2.95, 9.988, 10.665], [4.013, 0.08, 6.09], [6.182, 9.632, 11.906], [3.612, 5.905, 12.126], [0.632, 5.059, 11.727], [9.98, 6.447, 5.288], [0.541, 6.608, 12.202], [4.756, 4.007, 8.438], [10.223, 8.634, 13.5], [0.583, 4.335, 8.778], [4.549, 7.633, 10.2], [4.93, 6.557, 11.4], [0.914, 9.46, 9.028], [7.845, 2.907, 6.551], [3.557, 5.165, 14.652], [1.889, 0.155, 9.634], [8.814, 4.104, 6.03], [8.344, 1.584, 5.716], [6.611, 7.559, 8.347], [1.002, 4.284, 5.634], [5.262, 9.753, 6.706], [1.362, 9.98, 6.514], [8.335, 0.04, 6.238], [10.143, 5.045, 6.129], [1.036, 7.689, 13.314], [5.351, 8.254, 6.083], [3.773, 1.901, 13.846], [7.3, 9.356, 12.995], [2.798, 0.661, 8.342], [3.743, 7.811, 18.91], [3.153, 9.887, 12.244], [6.279, 0.754, 11.814], [9.176, 7.733, 5.927], [5.084, 4.227, 6.868], [10.095, 8.07, 7.223], [2.203, 3.553, 6.46], [0.196, 9.522, 7.579], [6.27, 3.27, 6.3], [4.989, 9.603, 8.293], [6.983, 2.16, 11.533], [9.394, 0.018, 7.493], [1.448, 6.998, 14.69], [5.961, 4.16, 9.648], [2.123, 1.965, 6.155], [3.271, 4.677, 13.12], [6.093, 8.41, 15.718], [7.655, 4.432, 9.628], [6.756, 10.362, 6.577], [8.835, 9.25, 5.309], [5.94, 7.017, 12.54], [6.557, 9.147, 10.42], [10.26, 2.956, 8.95], [2.582, 0.539, 6.742], [6.294, 7.138, 6.8], [1.029, 1.178, 10.527], [7.734, 7.048, 6.119], [1.725, 4.316, 12.729], [8.419, 2.028, 10.623], [10.11, 9.945, 14.509], [9.884, 4.072, 11.841], [2.265, 8.695, 12.902], [2.856, 0.812, 13.023], [10.331, 5.324, 7.731], [5.896, 2.828, 10.555], [1.004, 5.081, 10.141], [8.658, 3.132, 9.414], [7.561, 2.594, 12.951], [3.7, 4.014, 6.052], [5.622, 8.472, 9.294], [7.012, 1.291, 16.084], [1.706, 7.638, 23.241], [5.203, 0.956, 24.769], [-0.045, 1.269, 22.942], [5.202, 3.763, 24.707], [1.49, 2.413, 21.05], [8.706, 2.388, 23.236], [4.869, 1.16, 16.366], [4.863, 5.922, 17.026], [1.703, 0.956, 24.764], [3.279, 3.484, 20.589], [8.928, 7.383, 17.642], [5.207, 9.016, 24.715], [5.206, 7.64, 23.246], [5.176, 7.696, 21.104], [1.989, 7.652, 20.998], [3.456, 10.304, 24.34], [0.076, 6.148, 19.303], [-0.043, 10.306, 24.338], [8.77, 5.157, 20.953], [3.455, 1.27, 22.949], [8.706, 6.203, 24.766], [5.201, 6.202, 24.769], [6.959, 9.048, 22.764], [3.452, 8.997, 20.566], [-0.045, 6.522, 22.947], [5.464, 1.345, 19.56], [5.062, 10.305, 20.787], [1.704, 6.202, 24.762], [3.455, 6.523, 22.946], [1.702, 3.763, 24.702], [6.955, 6.524, 22.954], [8.521, 5.298, 15.566], [3.449, 3.792, 22.752], [-0.047, 5.052, 24.331], [9.806, 0.798, 13.63], [-0.045, 9.043, 22.761], [2.235, 5.029, 17.57], [-0.107, 4.069, 20.423], [3.451, 5.052, 24.333], [5.204, 2.388, 23.24], [8.857, 2.549, 21.108], [2.116, 10.086, 19.522], [6.956, 10.306, 24.345], [5.301, 2.827, 21.142], [1.704, 2.388, 23.233], [6.784, 9.058, 20.741], [1.708, 9.014, 24.71], [8.704, 3.764, 24.705], [-0.05, 3.794, 22.748], [3.707, 4.325, 16.475], [5.302, 6.499, 18.917], [1.52, 9.799, 17.509], [10.224, 10.4, 18.169], [6.953, 3.797, 22.754], [6.955, 1.273, 22.955], [8.707, 9.015, 24.718], [6.966, 2.584, 19.119], [5.545, 0.196, 17.973], [6.953, 5.053, 24.338], [7.263, 3.779, 20.655], [2.094, 6.43, 19.326], [6.984, 5.294, 19.187], [8.71, 0.957, 24.766], [8.611, 6.678, 19.492], [3.732, 2.228, 19.126], [4.058, 5.215, 19.757], [7.697, 10.557, 19.907], [8.596, 8.008, 21.013], [3.464, 9.046, 22.759], [3.344, 10.215, 16.552], [8.706, 7.642, 23.246], [1.762, 4.838, 20.538], [7.602, 7.276, 14.272], [10.261, 2.002, 11.938], [1.575, 7.84, 17.582], [7.822, 9.659, 17.437], [6.795, 7.927, 19.051], [4.043, 3.237, 12.942], [3.828, 7.935, 15.638], [5.118, 1.089, 14.301], [0.807, 9.975, 15.555], [9.678, 3.716, 18.604], [7.69, 3.56, 17.006], [10.262, 0.279, 20.484], [4.674, 9.403, 12.494], [3.236, 2.425, 15.315], [5.18, 3.08, 16.944], [0.089, 6.011, 16.584], [7.409, 0.744, 14.081], [8.671, 9.653, 15.182], [5.519, 5.371, 10.524]]}, "run_times": ["melt and quench of 2 cells with the learned potential PET-MAD, 64 runs (164 atoms): 3,224 to 7,169 s each on 4 vCPUs (AMD EPYC, Intel Xeon).", "r²SCAN relaxation, 128 runs (164 atoms): 343 to 2,541 s each on 16 vCPUs (AMD EPYC, Intel Xeon).", "HSE06 single point, 4 runs (164 atoms): 760 to 2,092 s each on 16 vCPUs (AMD EPYC, Intel Xeon)."]}